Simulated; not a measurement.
{"formula": "Ba2Cu3P4", "space_group": "Ibam", "property": "relaxed structure and formation energy", "method": {"name": "r²SCAN", "program": "dft", "known_error": "On compounds other than oxides and halides in our tests, it missed measured formation enthalpies by 0.06 eV per atom and volumes by 1.6% on average. Its competing phases and elements may have used any of our builds. Put on one zero, their energies agreed within 0.13 meV per atom in nine of ten, but about one magnetic run in fifty ended in another state."}, "notes": ["A learned potential took the relaxation's first steps, and DFT finished it. No distortion of lower symmetry was looked for, except any that an order of spins or orbitals brings, so the crystal may be unstable against one.", "The hull is built from a list of measured and predicted phases of these elements, in the same method. Most of those were relaxed by a learned potential and then loosely by DFT, which in a few left the potential's cell as it was.", "In our tests the cohesive energies of 22 transition metals missed by 0.4 eV per atom on average, and a compound carries its elements' errors in proportion.", "The states at the Fermi level are averaged over about 0.1 eV.", "A label such as Cu1 counts that element's sites, in the structure's order.", "The formation energy is relative to bcc Ba, fcc Cu and black P (measured enthalpies usually start from red P or else from white P, which lies higher).", "Our list of phases has no other structure of this formula, so none was compared."], "values": {"formation_energy_eV_per_atom": -0.73, "energy_above_hull_meV_per_atom": 0, "cohesive_energy_eV_per_atom": 3.99, "band_gap_eV": 0.0, "states_at_fermi_level_per_eV_per_atom": 0.28, "unenhanced_sommerfeld_coefficient_mJ_per_K2_per_mol_of_atoms": 0.67, "density_g_per_cm3": 5.47, "volume_Å3_per_atom": 19.86, "magnetic_order": "none", "dimensions_of_bonding": 3, "is_polar": false, "nearest_neighbours_Å": {"P–P": 2.25, "Cu–P": 2.32, "Ba–P": 3.19}, "neighbours": {"Ba": "9 P at 3.19 to 3.46 Å and 6 Cu (2 at 3.24 and 4 at 3.46 Å) [1 more P at 4.02 Å]", "Cu1": "4 P at 2.49 Å and 4 Cu (2 at 2.70 and 2 at 3.10 Å) [CuP₄ tetrahedron, angles 103 to 120°]", "Cu2": "4 P (2 at 2.32 and 2 at 2.48 Å) and 1 Cu at 2.70 Å [CuP₄ tetrahedron, angles 99 to 118°]", "P1": "1 P at 2.25 Å, 4 Cu (2 at 2.32 and 2 at 2.49 Å) and 4 Ba (1 at 3.24, 1 at 3.39 and 2 at 3.46 Å)", "P2": "1 P at 2.25 Å, 2 Cu at 2.48 Å and 5 Ba (1 at 3.19, 3 at 3.23 and 1 at 3.40 Å)"}, "lowest_mixture_of_other_formulas": [{"formula": "BaCu3P2", "space_group": "C2/m", "share_of_atoms": 0.533, "formation_energy_eV_per_atom": -0.556, "structure_is_from": "Alexandria"}, {"formula": "Ba3P4", "space_group": "Fdd2", "share_of_atoms": 0.233, "formation_energy_eV_per_atom": -1.173, "structure_is_from": "the Materials Project"}, {"formula": "BaCu2P4", "space_group": "Fddd", "share_of_atoms": 0.233, "formation_energy_eV_per_atom": -0.583, "structure_is_from": "the Materials Project"}], "energy_above_that_mixture_meV_per_atom": -23}, "structure": {"cell": {"a": 9.341, "b": 12.358, "c": 6.193}, "sites": [["Ba", "8j", 0.202, 0.3911, 0], ["Cu", "4a", 0, 0, 0.25], ["Cu", "8g", 0, 0.2187, 0.25], ["P", "8j", 0.1324, 0.1215, 0], ["P", "8j", 0.1329, 0.6613, 0]], "relaxed_in": "r²SCAN", "before_relaxation": {"source": "a calculated one from the Materials Project", "space_group": "Ibam", "cell": {"a": 9.362, "b": 12.386, "c": 6.215}, "sites": [["Ba", "8j", 0.2012, 0.3916, 0], ["Cu", "4a", 0, 0, 0.25], ["Cu", "8g", 0, 0.2179, 0.25], ["P", "8j", 0.132, 0.1215, 0], ["P", "8j", 0.1341, 0.6619, 0]]}}, "notes_on_the_results": {"notes": ["Through its 9 P, Ba shares faces with 4 Ba and 2 Cu, edges with 7 Ba and 4 Cu, and corners with 2 Ba and 12 Cu. Through its 4 P, Cu1 shares edges with 4 Ba and 4 Cu, and corners with 8 Ba and 4 Cu (Cu–P–Cu 118°). Through its 4 P, Cu2 shares faces with 2 Ba, edges with 2 Ba and 3 Cu, and corners with 8 Ba and 2 Cu (Cu–P–Cu 118°).", "The relaxed crystal is itself among the listed phases, one from the Materials Project, and the Materials Project or the COD lists a sample in its space group.", "No lower state came from starting with parallel spins.", "Its electrons could fill whole bands, but these overlap the next by at least 1.27 eV."]}, "run_times": {"relaxation_and_ground_state": ["r²SCAN single point, 2 runs (18 atoms): 16 s (96 k-points, light settings) and 17 s (24 k-points, spin-polarised) on 4 vCPUs (AMD EPYC).", "r²SCAN single point, 3 runs (18 atoms): from 9 s (96 k-points, spin-polarised, light settings) to 17 s (256 k-points) on 16 vCPUs (AMD EPYC), summing to 37 s.", "r²SCAN relaxation (18 atoms, 96 k-points, 5 steps): 15 s on 16 vCPUs (AMD EPYC).", "r²SCAN single point with band energies (18 atoms, 160 k-points, bands at 122 k-points): 21 s on 16 vCPUs (AMD EPYC).", "Together these used 22 vCPU-minutes."]}}